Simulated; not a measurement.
{"formula": "Tl2PrSmS4", "space_group": "P2/m", "property": "orbital make-up of the electronic states", "method": {"name": "r²SCAN+rVV10, with Löwdin's projections of the states", "program": "our DFT code", "known_error": "In our tests on 61 crystals, our DFT code and VASP agreed within 0.05 eV on a centre and 1 point on a share nine times in ten, but another choice of orbitals often changes a share by 10 to 60% of itself, and typically moves a centre by 0.1 eV, or by 0.3 for an early metal's d and 0.7 for a metal's p."}, "notes": ["Our DFT code projects the states on free atoms' orbitals, made orthogonal by Löwdin's method, and our own script averages over energy, so counts and shares are approximate.", "A shell's centre is the mean energy of the middle 80% of its filled states, over all its element's atoms, and its marks are the means around their 10% and 90% points. Its count includes its share of the bonds, so a formally empty shell has one too.", "Energies are from the valence-band top, and states are counted down to −17 eV. A shell may have gaps between its marks, so its centre is a mean and needn't be a level. Weight in a distant band can pull a mark far out, and the centre too.", "The shares of the highest filled and the lowest empty state are means over any states that are degenerate with them. Those within 0.3 eV can differ, since a flatter band nearby can outweigh that state.", "The rest of the states lies in shells that aren't named, such as most elements' outer s, or in no orbital, as between the atoms. Most metals' empty p shells aren't projected on, so their neighbours' counts and shares take in part of that weight.", "The d shells of Pr and Sm are wide enough to take in part of the neighbours' states, so their weight in the filled states can be too high.", "These states are calculated without spin–orbit coupling, which would split Tl 6p.", "The remaining notes are on the crystal's structure and ground state.", "Pr and Sm are calculated as trivalent, with their 4f electrons held in the core, so those moments and levels are left out. Their PAW files are pslibrary's, regenerated with an added f projector that was set by agreement with VASP.", "Sm's empty 4f level may really lie below the conduction band, and narrow the gap.", "The gap in r²SCAN+rVV10 is typically 20 to 30% too narrow, by our tests.", "The ground state's values with spin–orbit coupling are our DFT code's without it, plus the changes that VASP finds in r²SCAN, since our DFT code can't add it with our PAW files that hold 4f electrons in the core."], "values": {"filled_shells": {"Tl 6s": {"electrons_per_atom": 1.9, "centre_eV": -4.48, "lower_mark_eV": -5.9, "upper_mark_eV": -1.2}, "Tl 6p": {"electrons_per_atom": 0.9, "centre_eV": null, "lower_mark_eV": null, "upper_mark_eV": -2.0}, "Pr 5d": {"electrons_per_atom": 1.8, "centre_eV": null, "lower_mark_eV": null, "upper_mark_eV": -1.6}, "Sm 5d": {"electrons_per_atom": 1.8, "centre_eV": null, "lower_mark_eV": null, "upper_mark_eV": -1.6}, "S 3p": {"electrons_per_atom": 4.7, "centre_eV": -2.43, "lower_mark_eV": -3.9, "upper_mark_eV": -1.3}}, "shares_within_0.3_eV_of_the_valence_band_top_percent": {"S 3p": 75, "Tl 6s": 21, "Pr 5d": 1, "Tl 6p": 1, "Sm 5d": 1, "the rest": 2}, "shares_within_0.3_eV_of_the_conduction_band_bottom_percent": {"Pr 5d": 42, "Sm 5d": 34, "S 3p": 13, "Tl 6p": 2, "the rest": 9}, "shares_of_the_highest_filled_state_percent": {"S 3p": 77, "Tl 6s": 21, "the rest": 2}, "shares_of_the_lowest_empty_state_percent": {"Sm 5d": 42, "Pr 5d": 36, "S 3p": 12, "the rest": 10}}, "structure": {"cell": {"a": 7.159, "b": 4.132, "c": 7.805, "beta": 107.79}, "sites": [["Tl", "1a", 0, 0, 0], ["Tl", "1e", 0.5, 0.5, 0], ["Pr", "1f", 0, 0.5, 0.5], ["Sm", "1g", 0.5, 0, 0.5], ["S", "2m", 0.2412, 0, 0.708], ["S", "2n", 0.2698, 0.5, 0.2943]], "relaxed_in": "r²SCAN+rVV10", "starting_structure": "a calculated one from the Alexandria database"}, "ground_state": {"method": "r²SCAN+rVV10", "program": "our DFT code", "energy_above_hull_meV_per_atom": 2, "magnetic_order_without_4f_moments": "none"}, "notes_on_the_results": {"notes": ["Part of Tl 6p lies far down, among the s bands, which pull its lower mark down to −12.2 eV, and can pull its centre too, which comes out at −4.62 eV, so neither is given as a value.", "Part of Pr 5d lies far down, among the s bands, which pull its lower mark down to −11.5 eV, and can pull its centre too, which comes out at −3.61 eV, so neither is given as a value.", "Part of Sm 5d lies far down, among the s bands, which pull its lower mark down to −11.6 eV, and can pull its centre too, which comes out at −3.63 eV, so neither is given as a value."]}, "run_times": {"this_property": ["Our DFT code, r²SCAN+rVV10 single point with density of states (8 atoms, 96 k-points, 896-point k-mesh for the density of states): 33 s on 16 vCPUs (Intel Xeon)."]}}